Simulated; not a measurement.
{"formula": "RbBeScO3", "space_group": "P2_1/m", "property": "refractive index and optical absorption", "method": {"name": "r²SCAN by independent particles, moved to HSE06's gap, without excitons, local fields, phonons or spin–orbit coupling", "program": "dft", "known_error": "In our tests on 54 crystals with direct gaps over 1.2 eV, it missed the refractive index measured below the gap by 3% on average, while Abbe numbers were about a quarter too high, and absorption near the edge was often only half the measured."}, "notes": ["The remaining notes are on the crystal's structure and ground state.", "The gap in r²SCAN is typically 20 to 30% too narrow, by our tests."], "values": {"refractive_index_at_long_wavelengths": 1.74, "electronic_permittivity": 3.04, "refractive_index_at_589_nm": 1.77, "refractive_index_at_589_nm_by_polarisation": {"at 24° from a": 1.71, "at 46° from c": 1.79, "along b": 1.8}, "birefringence_at_long_wavelengths": 0.087, "birefringence_at_589_nm": 0.092, "abbe_number": 46, "onset_of_direct_absorption_at_1_per_μm_eV": 6.1, "onset_above_band_gap_eV": 0.3, "onset_of_direct_absorption_at_10_per_μm_eV": 6.4, "direct_absorption_at_589_nm_per_μm": 0, "efficiency_of_an_ideal_solar_cell_0.5_μm_thick_by_direct_absorption_percent": 0.0}, "structure": {"cell": {"a": 7.567, "b": 3.162, "c": 7.595, "beta": 112}, "sites": [["Rb", "2e", 0.2385, 0.25, 0.2121], ["Be", "2e", 0.6063, 0.25, 0.0734], ["Sc", "2e", 0.1477, 0.25, 0.6636], ["O", "2e", 0.4543, 0.25, 0.8576], ["O", "2e", 0.8292, 0.25, 0.1425], ["O", "2e", 0.8557, 0.25, 0.5207]], "relaxed_in": "r²SCAN", "starting_structure": "a calculated one from the Alexandria database"}, "ground_state": {"method": "r²SCAN", "program": "dft", "energy_above_hull_meV_per_atom": 31, "magnetic_order": "none"}, "notes_on_the_results": {"notes": ["Every transition is moved up by 0.98 eV, which makes the least direct gap 5.88 eV, as in HSE06. The band gap in HSE06 is 5.79 eV, and without phonons nothing is absorbed between the two.", "The transition across r²SCAN's least direct gap, at Γ, is weak: its Kane energy 2|p|²/m is 0.45 eV, as a mean over polarisations. The first transition at that point whose mean Kane energy is 1 eV or more lies 0.47 eV higher.", "Some polarisation reaches 1 per μm at 5.95 eV, and at 6.30 eV all of them do, a spread of 0.36 eV. The first polarisation lies along b and the last at 42° from a, 90° apart.", "Up to 13 eV, the mean ε₂, smoothed by 0.1 eV, has peaks of 2.8 at 7.4 eV and 5.0 at 9.8 eV.", "The onsets share the error of HSE06's gap. In our tests on crystals other than halides to which it gave 4 to 6 eV, HSE06 missed 14 measured band gaps by 0.4 eV on average, nearly always too narrow, and 28 edges of absorption by as much, either way."]}, "run_times": {"this_property": ["HSE06 single point with band energies (12 atoms, 48 k-points, bands at 7 k-points): 20 s on 16 vCPUs (Intel Xeon).", "r²SCAN single point with independent-particle optics (12 atoms, 100 k-points, 50-point k-mesh for the optics, 87 bands, k·p interpolation between the k-points): 49 s on 4 vCPUs (Intel Xeon).", "r²SCAN single point with independent-particle optics (12 atoms, 100 k-points, 1 k-point for the optics, 34 empty bands): 24 s on 4 vCPUs (Intel Xeon).", "Together these used 10 vCPU-minutes."]}}